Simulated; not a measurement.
{"formula": "LiY5Se8", "space_group": "F-43m", "property": "relaxed structure and formation energy", "method": {"name": "r²SCAN+rVV10", "program": "dft"}, "notes": ["A learned potential took the relaxation's first steps, and DFT finished it. No distortion of lower symmetry was looked for, except any that an order of spins or orbitals brings, so the crystal may be unstable against one.", "The hull is built from a list of measured and predicted phases of these elements, in the same method. Most of those were relaxed by a learned potential and then loosely by DFT, which in a few left the potential's cell as it was.", "In our tests the cohesive energies of 22 transition metals missed by 0.4 eV per atom on average, and a compound carries its elements' errors in proportion.", "A label such as Y1 counts that element's sites, in the structure's order.", "The formation energy is relative to bcc Li, hcp Y (ferromagnetic in r²SCAN+rVV10, unlike the real metal; the moments lower that metal by about 40 meV per Y atom) and trigonal Se.", "Our list of phases has no other structure of this formula, so none was compared.", "The gap in r²SCAN+rVV10 is typically 20 to 30% too narrow, by our tests."], "values": {"formation_energy_eV_per_atom": -2.061, "energy_above_hull_meV_per_atom": 66, "cohesive_energy_eV_per_atom": 5.27, "band_gap_eV": 2.29, "gap_is_direct": true, "least_direct_gap_eV": 2.29, "density_g_per_cm3": 4.46, "volume_Å3_per_atom": 28.81, "magnetic_order": "none", "dimensions_of_bonding": 3, "is_polar": false, "nearest_neighbours_Å": {"Li–Se": 2.63, "Y–Se": 2.72}, "neighbours": {"Li": "4 Se at 2.63 Å [LiSe₄ tetrahedron]", "Y1": "4 Se at 2.72 Å [YSe₄ tetrahedron]", "Y2": "6 Se (3 at 2.82 and 3 at 2.90 Å) [YSe₆ octahedron, angles 83 to 93°]", "Se1": "4 Y (1 at 2.72 and 3 at 2.90 Å)", "Se2": "1 Li at 2.63 Å and 3 Y at 2.82 Å"}, "shortest_distances_of_other_pairs_Å": {"Y–Y": 3.98}, "lowest_mixture_of_other_formulas": [{"formula": "Y2Se3", "space_group": "Fddd", "share_of_atoms": 0.714, "formation_energy_eV_per_atom": -2.192, "structure_is_from": "the Materials Project"}, {"formula": "LiYSe2", "space_group": "R-3m", "share_of_atoms": 0.286, "formation_energy_eV_per_atom": -1.964, "structure_is_from": "the Materials Project"}], "energy_above_that_mixture_meV_per_atom": 66}, "structure": {"cell": {"a": 11.729}, "sites": [["Li", "4a", 0, 0, 0], ["Y", "4c", 0.25, 0.25, 0.25], ["Y", "16e", 0.63, 0.63, 0.63], ["Se", "16e", 0.3837, 0.3837, 0.3837], ["Se", "16e", 0.8704, 0.8704, 0.8704]], "relaxed_in": "r²SCAN+rVV10", "before_relaxation": {"source": "a calculated one from the Alexandria database", "space_group": "F-43m", "cell": {"a": 11.84}, "sites": [["Li", "4a", 0, 0, 0], ["Y", "4c", 0.25, 0.25, 0.25], ["Y", "16e", 0.6302, 0.6302, 0.6302], ["Se", "16e", 0.3836, 0.3836, 0.3836], ["Se", "16e", 0.8698, 0.8698, 0.8698]]}}, "notes_on_the_results": {"notes": ["Through its 4 Se, Li shares corners with 12 Y. Through its 4 Se, Y1 shares corners with 12 Y (Y–Se–Y 121°). Through its 6 Se, Y2 shares edges with 6 Y, and corners with 3 Li and 3 Y (Y–Se–Y 121°).", "No moments survive from a start with parallel spins.", "The band gap is direct, at Γ."], "on_the_method": {"known_error": "On compounds with a large volume per atom in our tests, it missed measured formation enthalpies by 0.06 eV per atom and volumes by 1.7% on average. Its competing phases and elements may have used any of our builds. Put on one zero, their energies agreed within 0.13 meV per atom in nine of ten, but about one magnetic run in fifty ended in another state."}}, "run_times": {"relaxation_and_ground_state": ["The learned potential PET-MAD, first guess at the structure, which DFT may not use (14 atoms): 19 s on 4 vCPUs (Intel Xeon).", "r²SCAN+rVV10 single point, 2 runs (14 atoms): 26 s (5×5×5 k-mesh) and 29 s (3×3×3 k-mesh, spin-polarised) on 4 vCPUs (Intel Xeon).", "r²SCAN+rVV10 relaxation (14 atoms, 3×3×3 k-mesh, 5 steps): 82 s on 4 vCPUs (Intel Xeon).", "r²SCAN+rVV10 single point with band energies, 2 runs (14 atoms, 3×3×3 k-mesh): 20 s (bands at 2 k-points) and 44 s (bands at 22 k-points) on 4 vCPUs (Intel Xeon).", "Together these used 15 vCPU-minutes."]}}